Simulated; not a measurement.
{"formula": "Y3RuIn2", "space_group": "Cmmm", "property": "Bader charges", "method": {"name": "r²SCAN, with Bader's analysis of the density", "program": "our DFT code", "known_error": "In our tests on over 100 crystals, our DFT code's and VASP's mean charges of an element differed by 0.01 e in the median, and by about 0.3 e at most, in perchlorates, where our DFT code's match a calculation with all the electrons."}, "notes": ["A Bader charge is not an oxidation state: in a salt it's usually smaller, and in an alloy it also counts how the atoms share the space.", "Our own script averages the atoms' charges, and gives any maximum of the density on a bond between two like atoms of a non-metal or metalloid to those atoms.", "Electrons between the atoms, as in an electride, count as an atom's unless the density has a maximum there."], "values": {"mean_charges_e": {"Y": 1.5, "Ru": -2.03, "In": -1.23}, "mean_basin_volumes_Å3": {"Y": 16.7, "Ru": 30.5, "In": 31.9}}, "structure": {"cell": {"a": 5.092, "b": 15.172, "c": 7.486}, "sites": [["Y", "4k", 0, 0, 0.2344], ["Y", "8n", 0, 0.3254, 0.2236], ["Ru", "4i", 0, 0.1625, 0], ["In", "2b", 0.5, 0, 0], ["In", "2c", 0.5, 0, 0.5], ["In", "4j", 0, 0.164, 0.5]], "relaxed_in": "r²SCAN", "starting_structure": "a calculated one from the Alexandria database"}, "ground_state": {"method": "r²SCAN", "program": "our DFT code", "energy_above_hull_meV_per_atom": 30, "magnetic_order": "none"}, "run_times": {"this_property": ["Our DFT code, r²SCAN single point with Bader charges (12 atoms, 320 k-points): 14 s on 16 vCPUs (AMD EPYC)."]}}